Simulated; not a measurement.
{"formula": "La7Ni3", "space_group": "P6_3mc", "property": "Bader charges", "method": {"name": "r²SCAN, with Bader's analysis of the density", "program": "our DFT code", "known_error": "In our tests on over 100 crystals, our DFT code's and VASP's mean charges of an element differed by 0.01 e in the median, and by about 0.3 e at most, in perchlorates, where our DFT code's match a calculation with all the electrons."}, "notes": ["Sites are numbered by element in the order of the structure's list, and are given only where an element's atoms differ by 0.05 e or more.", "A Bader charge is not an oxidation state: in a salt it's usually smaller, and in an alloy it also counts how the atoms share the space.", "Our own script averages the atoms' charges, and gives any maximum of the density on a bond between two like atoms of a non-metal or metalloid to those atoms.", "Electrons between the atoms, as in an electride, count as an atom's unless the density has a maximum there."], "values": {"mean_charges_e": {"La": 0.68, "Ni": -1.58}, "charges_of_unlike_sites_e": {"La1": 0.66, "La2": 0.78, "La3": 0.58}, "mean_basin_volumes_Å3": {"La": 29.7, "Ni": 25.5}}, "structure": {"cell": {"a": 10.026, "c": 6.533}, "sites": [["La", "2b", "1/3", "2/3", 0], ["La", "6c", 0.1257, 0.8743, 0.2274], ["La", "6c", 0.4627, 0.5373, 0.546], ["Ni", "6c", 0.1873, 0.8127, 0.7703]], "relaxed_in": "r²SCAN", "starting_structure": "a measured one from the Crystallography Open Database"}, "ground_state": {"method": "r²SCAN", "program": "our DFT code", "energy_above_hull_meV_per_atom": 0, "magnetic_order": "none"}, "run_times": {"this_property": ["Our DFT code, r²SCAN single point with Bader charges (20 atoms, 200 k-points): 32 s on 16 vCPUs (AMD EPYC)."]}}